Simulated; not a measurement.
{"formula": "CaTi4Rh5", "space_group": "P4/mmm", "property": "Bader charges", "method": {"name": "r²SCAN, with Bader's analysis of the density", "program": "our DFT code", "known_error": "In our tests on over 100 crystals, our DFT code's and VASP's mean charges of an element differed by 0.01 e in the median, and by about 0.3 e at most, in perchlorates, where our DFT code's match a calculation with all the electrons."}, "notes": ["Sites are numbered by element in the order of the structure's list, and are given only where an element's atoms differ by 0.05 e or more.", "A Bader charge is not an oxidation state: in a salt it's usually smaller, and in an alloy it also counts how the atoms share the space.", "Our own script averages the atoms' charges, and gives any maximum of the density on a bond between two like atoms of a non-metal or metalloid to those atoms.", "Electrons between the atoms, as in an electride, count as an atom's unless the density has a maximum there."], "values": {"mean_charges_e": {"Ca": 1.27, "Ti": 1.48, "Rh": -1.44}, "charges_of_unlike_sites_e": {"Rh1": -1.44, "Rh2": -1.49, "Rh3": -1.39}, "mean_basin_volumes_Å3": {"Ca": 13.5, "Ti": 9.4, "Rh": 21.5}}, "structure": {"cell": {"a": 3.078, "c": 16.749}, "sites": [["Ca", "1a", 0, 0, 0], ["Ti", "2g", 0, 0, 0.2147], ["Ti", "2g", 0, 0, 0.4065], ["Rh", "1d", 0.5, 0.5, 0.5], ["Rh", "2h", 0.5, 0.5, 0.136], ["Rh", "2h", 0.5, 0.5, 0.3169]], "relaxed_in": "r²SCAN", "starting_structure": "a calculated one from the Alexandria database"}, "ground_state": {"method": "r²SCAN", "program": "our DFT code", "energy_above_hull_meV_per_atom": 9, "magnetic_order": "none"}, "run_times": {"this_property": ["Our DFT code, r²SCAN single point with Bader charges (10 atoms, 512 k-points): 22 s on 4 vCPUs (AMD EPYC)."]}}